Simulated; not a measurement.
{"formula": "Sc4Ir5Ga", "space_group": "P4/mmm", "property": "electric field gradients and quadrupole couplings", "method": {"name": "r²SCAN", "program": "dft", "known_error": "In our tests on 74 crystals, 83 quadrupole couplings of various elements lay typically 10% from the measured ones, and within 25% four times in five, though small ones can be far off."}, "notes": ["Spin–orbit coupling is left out, which can move the gradients at and beside Ir. In our tests it moved some heavy elements' by next to nothing, and Bi's in Bi₂Se₃ by over half."], "caution": "Some of these results are doubtful; see the notes after them.", "values": {"sites": null}, "structure": {"cell": {"a": 3.189, "c": 15.727}, "sites": [["Sc", "2g", 0, 0, 0.1025], ["Sc", "2g", 0, 0, 0.3074], ["Ir", "1c", 0.5, 0.5, 0], ["Ir", "2h", 0.5, 0.5, 0.2047], ["Ir", "2h", 0.5, 0.5, 0.4093], ["Ga", "1b", 0, 0, 0.5]], "relaxed_in": "r²SCAN", "starting_structure": "a calculated one from the Alexandria database"}, "ground_state": {"method": "r²SCAN", "program": "dft", "energy_above_hull_meV_per_atom": 28, "magnetic_order": "none"}, "notes_on_the_results": {"notes": ["The gradients are for atoms at rest. Vzz is the tensor's principal value of largest size, in 10²¹ V/m², and η its asymmetry. C_Q is the size of eQVzz/h, for ¹⁹¹Ir, which has spin 3/2 and Q = +816 mb (Stone, IAEA, INDC(NDS)-0833, 2021). A site's number counts its element's sites in the structure's order. None is given as a value, since a gradient at Ir didn't settle.", "At Ir1, Vzz = +0.26 along c and η = 0, so ¹⁹¹Ir has C_Q = 5.07 MHz and its NQR line at 2.54 MHz.", "The gradient at Ir2 didn't settle, since its Vzz of about +0.43 changes by 0.12 on a coarser mesh of k-points.", "At Ir3, Vzz = −17.5 along c (towards a neighbouring Ir) and η = 0, so ¹⁹¹Ir has C_Q = 346 MHz and its NQR line at 173 MHz.", "By Löwdin's projections, Ir1's d orbitals hold 8.11 electrons, and dxy + dx²−y² − (dxz + dyz)/2 − dz² is +0.01, with z along the axis of Vzz; Ir3's d orbitals hold 8.13 electrons, and dxy + dx²−y² − (dxz + dyz)/2 − dz² is −0.05, with z along the axis of Vzz. These counts move charge from anions to cations, so they compare only between sites with like neighbours, and to about 0.03 electron. A positive imbalance makes Vzz more positive, but uneven p orbitals, which aren't counted, often outweigh it.", "Vzz at other sites: Sc1 +0.15, Sc2 +0.76, Ga −3.03.", "At another element's site that isn't called unsure, a coarser mesh of k-points may change the gradient by up to a quarter, or by 0.04 × 10²¹ V/m² where it is small."]}, "run_times": {"this_property": ["r²SCAN single point with electric field gradients (10 atoms, 2,592 k-points, 800 eV cutoff): 71 s on 16 vCPUs (AMD EPYC).", "r²SCAN single point with electric field gradients (10 atoms, 1,176 k-points, 800 eV cutoff): 2.3 min on 4 vCPUs (AMD EPYC).", "r²SCAN single point (10 atoms, 576 k-points): 29 s on 4 vCPUs (AMD EPYC).", "Together these used 30 vCPU-minutes."]}}